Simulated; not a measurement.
{"material": "amorphous Sc₂Zr₂O₇ on monolayer WSe₂", "family": "amorphous insulators on monolayer channels", "design": {"channel": "WSe2", "host": "Sc", "guest": "Zr", "share": 0.5, "nitrogen": 0}, "what": "one periodic stack of amorphous Sc₂Zr₂O₇ and monolayer WSe₂, with two interfaces", "formula": "Sc22W12Zr22H8O81Se24", "method": "A stack is periodic, with one perfect trigonal prismatic sheet of 12 formula units between the two faces of a film of the insulator. The film was melted and quenched alone by the learned potential PET-MAD, with every mass set to 25 u, and four hydrogens on each face, which extra anions balance (two H₂O in an oxide). Restraints kept it within 21 Å, the anions apart, and each hydrogen on an anion near its face. That potential, with D3's dispersion, laid the sheet on the film and set the stack's height. Then r²SCAN+rVV10 relaxed its atoms for up to about eight steps at Γ, and r²SCAN at one other k-point lined up the sheet and the film's middle by the potentials at their atoms. The insulator's edges are medians over 6 cells of the glass alone, which PET-MAD quenched and r²SCAN relaxed. They are from PBE0 with 1/ε∞ of exact exchange, in one snapshot of PET-MAD's zero-point and 300 K vibrations. The sheet is cut from the 2H crystal, as r²SCAN+rVV10 relaxes that. Its edges are the free sheet's in HSE06, each moved as spin–orbit coupling moves r²SCAN's. The code is our DFT code, but for the crystal, the spin–orbit shifts and the glass's ε∞, which are VASP's.", "check_against_measurements": {"summary": "This method failed its check, against 20 barriers for holes by photoemission on MoS₂ and WS₂ of one or more layers. A change of insulator was 1.31 eV off (root mean square), where 0.5 was allowed and predicting no change gives 1.28. The values were 1.0 eV off, and the worst, one each of TiO₂ and ZnO, 2.5 eV. Three changes of channel on silica were 0.95 eV off, against 0.57. Six conduction edges by internal photoemission were from 0.4 eV too low to 1.4 eV too high. These figures are from before hydrogen was tethered to the anions in the melt. The channel's gap, which the barrier for electrons subtracts, is unchecked, as are the density, the permittivity and the bonds.", "properties": {}}, "caveats": ["The barriers rest on the dipoles of the film's faces, which the potential and the assumed amount of hydrogen set, and the standard errors leave that out. The potential feels no long-range field, and nothing keeps a film unpolarised. So a stack's barriers are for the film's middle, between faces whose own can differ by 2 eV. An insulator that is grown on a sheet may meet it quite differently, and its screening of the sheet's gap isn't included.", "A stack has a gap if r²SCAN gives it over 0.3 eV at its one k-point. The others are averaged in, and the mean is unsound if they are the majority.", "By our own rule, a cell is partly crystallised if its cations' strongest Bragg peak is over half a perfect crystal's. Glassy ones have 0.15 to 0.4 of it, and some lie between.", "The hybrid's gaps of these glasses can miss those of real films by about 2 eV either way. Silica's is 9.9 eV against a measured 8.9 (Afanas'ev and Stesmans, 2000).", "The quick quench leaves defects in some films, such as molecules of water, or silicon with under four anions."], "this_stack": {"electron_barrier_ev": 0.948, "hole_barrier_ev": 3.084, "r2scan_gap_at_one_k_point_ev": 2.283}, "mean_of_all_stacks": {"electron_barrier_ev": 1.65, "hole_barrier_ev": 2.384, "percent_with_a_gap": 100.0}, "partly_crystallised": false, "strongest_bragg_peak_of_the_cations": 0.297, "closest_pair_across_without_hydrogen": {"atoms": "Se–O", "angstrom": 2.89}, "hydrogens_on_no_anion": 0, "oxygens_with_two_or_more_hydrogens": 0, "quench_ps": 13.8, "structure_from_learned_potential": {"lattice_angstrom": [[11.424, 0.0, 0.0], [-5.712, 9.894, 0.0], [0.0, 0.0, 25.481]], "sites_fractional": [["W", 0.1585, 0.6652, 0.0659], ["Se", 0.8267, 0.3327, 0.0008], ["Se", 0.8261, 0.3331, 0.1317], ["W", 0.3257, 0.9997, 0.0659], ["Se", 0.9924, 0.6662, 0.0008], ["Se", 0.9925, 0.6659, 0.1315], ["W", 0.1591, 0.1665, 0.0662], ["Se", 0.8259, 0.8329, 0.0015], ["Se", 0.8255, 0.8326, 0.1317], ["W", 0.3261, 0.4995, 0.0661], ["Se", 0.9918, 0.1655, 0.0011], ["Se", 0.9928, 0.1664, 0.1318], ["W", 0.492, 0.832, 0.0664], ["Se", 0.1592, 0.4988, 0.0006], ["Se", 0.1599, 0.4999, 0.1314], ["W", 0.493, 0.334, 0.0654], ["Se", 0.1586, 0.9994, 0.0008], ["Se", 0.1596, 0.9997, 0.1313], ["W", 0.659, 0.6656, 0.0663], ["Se", 0.3253, 0.3328, 0.0005], ["Se", 0.3265, 0.333, 0.1312], ["W", 0.8258, 0.9998, 0.0666], ["Se", 0.4931, 0.6665, 0.0009], ["Se", 0.4925, 0.6657, 0.1317], ["W", 0.6595, 0.1669, 0.0661], ["Se", 0.3259, 0.8325, 0.0008], ["Se", 0.325, 0.832, 0.1307], ["W", 0.826, 0.4995, 0.0662], ["Se", 0.4929, 0.1662, 0.0005], ["Se", 0.4929, 0.1678, 0.1302], ["W", 0.9924, 0.8325, 0.0664], ["Se", 0.6602, 0.5004, 0.0005], ["Se", 0.6589, 0.4991, 0.1314], ["W", 0.9931, 0.3329, 0.0663], ["Se", 0.6587, 0.9992, 0.0019], ["Se", 0.6583, 0.9997, 0.1316], ["O", 0.8935, 0.9047, 0.3623], ["O", 0.9944, 0.9924, 0.7049], ["O", 0.9014, 0.0548, 0.7945], ["O", 0.702, 0.9006, 0.5858], ["Zr", 0.7687, 0.9194, 0.415], ["Sc", 0.3093, 0.9723, 0.4175], ["O", 0.7965, 0.0078, 0.9056], ["O", 0.5711, 0.1151, 0.7281], ["Sc", 0.6131, 0.4976, 0.7086], ["O", 0.3686, 0.0273, 0.3426], ["Sc", 0.4721, 0.1762, 0.6802], ["O", 0.8745, 0.6415, 0.4225], ["Sc", 0.2766, 0.33, 0.6985], ["Zr", 0.702, 0.2892, 0.7707], ["Zr", 0.5639, 0.6098, 0.34], ["O", 0.3689, 0.014, 0.2263], ["Zr", 0.9839, 0.9341, 0.7965], ["O", 0.8689, 0.8006, 0.8475], ["Sc", 0.4649, 0.583, 0.627], ["O", 0.0761, 0.4201, 0.316], ["O", 0.1699, 0.4649, 0.5054], ["O", 0.72, 0.9267, 0.7067], ["Zr", 0.6853, 0.3452, 0.5831], ["O", 0.1855, 0.769, 0.5937], ["Zr", 0.6867, 0.1418, 0.46], ["Zr", 0.9251, 0.2916, 0.3728], ["O", 0.5608, 0.2905, 0.3758], ["O", 0.4359, 0.5116, 0.705], ["O", 0.4083, 0.972, 0.6405], ["O", 0.6968, 0.2021, 0.6259], ["Sc", 0.6921, 0.0832, 0.6846], ["O", 0.0581, 0.2122, 0.3716], ["O", 0.9483, 0.7576, 0.7598], ["Sc", 0.9687, 0.1558, 0.7257], ["O", 0.2844, 0.1555, 0.6824], ["O", 0.4087, 0.4106, 0.3422], ["O", 0.348, 0.7402, 0.5158], ["Zr", 0.1959, 0.6062, 0.5649], ["O", 0.25, 0.0542, 0.5835], ["O", 0.919, 0.2297, 0.4487], ["O", 0.4803, 0.6464, 0.4637], ["Sc", 0.5783, 0.1166, 0.3456], ["O", 0.6041, 0.7957, 0.3719], ["O", 0.0938, 0.591, 0.6909], ["Zr", 0.3686, 0.9629, 0.5585], ["O", 0.0093, 0.0126, 0.5992], ["O", 0.7189, 0.9926, 0.4821], ["O", 0.4165, 0.7673, 0.7202], ["O", 0.1042, 0.8678, 0.3881], ["O", 0.0302, 0.8047, 0.2725], ["O", 0.6593, 0.6931, 0.6648], ["O", 0.5449, 0.3583, 0.6323], ["O", 0.3372, 0.6565, 0.6224], ["O", 0.9331, 0.7722, 0.6381], ["Sc", 0.971, 0.4007, 0.6651], ["Sc", 0.9586, 0.3912, 0.4934], ["Zr", 0.7475, 0.4611, 0.3784], ["O", 0.0683, 0.4691, 0.4139], ["O", 0.4948, 0.188, 0.5548], ["O", 0.7317, 0.603, 0.3241], ["Zr", 0.1319, 0.9803, 0.6533], ["Zr", 0.2952, 0.5965, 0.4482], ["Sc", 0.7965, 0.6282, 0.8081], ["Zr", 0.0495, 0.7373, 0.4597], ["Sc", 0.0781, 0.247, 0.5968], ["O", 0.6049, 0.8424, 0.8078], ["O", 0.0143, 0.0379, 0.4572], ["O", 0.7644, 0.2715, 0.5257], ["Sc", 0.0894, 0.9993, 0.5257], ["Sc", 0.2269, 0.3939, 0.3504], ["O", 0.8002, 0.3496, 0.4259], ["O", 0.1597, 0.2485, 0.7634], ["O", 0.6094, 0.5184, 0.4157], ["O", 0.5508, 0.6345, 0.5572], ["O", 0.7402, 0.0962, 0.3837], ["O", 0.2784, 0.136, 0.419], ["O", 0.9556, 0.2066, 0.5384], ["O", 0.644, 0.6193, 0.7711], ["O", 0.2303, 0.9284, 0.4932], ["O", 0.7347, 0.7831, 0.4711], ["O", 0.7986, 0.5047, 0.7344], ["O", 0.3215, 0.6023, 0.364], ["Zr", 0.5748, 0.7483, 0.7434], ["Zr", 0.2907, 0.7783, 0.6723], ["Sc", 0.0948, 0.2408, 0.4684], ["O", 0.1887, 0.2125, 0.5319], ["O", 0.7037, 0.1774, 0.8266], ["O", 0.7391, 0.5266, 0.5414], ["O", 0.7701, 0.3051, 0.3228], ["Sc", 0.9243, 0.6544, 0.5724], ["Zr", 0.1334, 0.6073, 0.3476], ["O", 0.1678, 0.0425, 0.8254], ["Zr", 0.6288, 0.5907, 0.4929], ["Sc", 0.5654, 0.8134, 0.521], ["O", 0.0976, 0.313, 0.6775], ["O", 0.1619, 0.0658, 0.3023], ["Zr", 0.425, 0.3304, 0.4153], ["Sc", 0.7358, 0.0211, 0.8364], ["O", 0.2165, 0.7308, 0.4208], ["Zr", 0.8161, 0.8906, 0.6431], ["O", 0.5082, 0.6716, 0.2796], ["O", 0.8649, 0.4984, 0.6291], ["O", 0.5389, 0.3147, 0.7394], ["O", 0.1597, 0.846, 0.6961], ["Sc", 0.0883, 0.0472, 0.3822], ["Zr", 0.9623, 0.6616, 0.6961], ["Sc", 0.4616, 0.7957, 0.3137], ["O", 0.3118, 0.3756, 0.6136], ["O", 0.8709, 0.1151, 0.6413], ["O", 0.0523, 0.4227, 0.5954], ["Zr", 0.2459, 0.9364, 0.2857], ["O", 0.7483, 0.4374, 0.835], ["O", 0.9713, 0.7977, 0.5193], ["O", 0.5086, 0.0508, 0.4261], ["O", 0.5519, 0.9829, 0.2935], ["O", 0.2716, 0.3873, 0.4279], ["O", 0.9462, 0.5737, 0.3393], ["O", 0.464, 0.3766, 0.4976], ["O", 0.2593, 0.7637, 0.2995], ["Sc", 0.9247, 0.7484, 0.3449], ["Zr", 0.3725, 0.2724, 0.5641], ["Sc", 0.7686, 0.1009, 0.5688], ["O", 0.5516, 0.995, 0.5388], ["O", 0.844, 0.2561, 0.7244], ["O", 0.0221, 0.5921, 0.5163], ["H", 0.091, 0.0534, 0.2785], ["H", 0.8056, 0.3421, 0.2887], ["H", 0.4525, 0.0143, 0.2348], ["H", 0.0006, 0.7259, 0.2506], ["H", 0.2144, 0.0435, 0.8569], ["H", 0.7404, 0.394, 0.8681], ["H", 0.1816, 0.2097, 0.793], ["H", 0.817, 0.9364, 0.9106]]}, "structure_after_r2scan": {"lattice_angstrom": [[11.424, 0.0, 0.0], [-5.712, 9.894, 0.0], [0.0, 0.0, 25.481]], "sites_fractional": [["W", 0.1622, 0.6749, 0.0692], ["Se", 0.8294, 0.3424, 0.004], ["Se", 0.8292, 0.3424, 0.1351], ["W", 0.3297, 0.0094, 0.0696], ["Se", 0.9954, 0.6761, 0.0041], ["Se", 0.9959, 0.6753, 0.1351], ["W", 0.1622, 0.1758, 0.0697], ["Se", 0.8296, 0.8431, 0.0048], ["Se", 0.8288, 0.8425, 0.1355], ["W", 0.3294, 0.5095, 0.0694], ["Se", 0.995, 0.1749, 0.0041], ["Se", 0.9958, 0.1758, 0.1354], ["W", 0.496, 0.8423, 0.0696], ["Se", 0.1623, 0.5085, 0.0037], ["Se", 0.163, 0.5092, 0.1351], ["W", 0.4962, 0.3434, 0.0689], ["Se", 0.1623, 0.009, 0.0043], ["Se", 0.1636, 0.0094, 0.1354], ["W", 0.6624, 0.6758, 0.0697], ["Se", 0.3282, 0.3422, 0.0038], ["Se", 0.3298, 0.343, 0.1349], ["W", 0.8284, 0.0094, 0.0699], ["Se", 0.4964, 0.6763, 0.0038], ["Se", 0.4957, 0.6757, 0.1352], ["W", 0.6623, 0.1758, 0.0695], ["Se", 0.3294, 0.8424, 0.0038], ["Se", 0.3284, 0.8409, 0.1344], ["W", 0.8288, 0.5091, 0.0695], ["Se", 0.496, 0.1758, 0.0036], ["Se", 0.4968, 0.1781, 0.1341], ["W", 0.996, 0.8427, 0.07], ["Se", 0.6632, 0.5101, 0.0037], ["Se", 0.662, 0.5089, 0.1351], ["W", 0.9963, 0.3423, 0.0696], ["Se", 0.6621, 0.0093, 0.0043], ["Se", 0.6615, 0.0092, 0.1356], ["O", 0.8925, 0.9033, 0.3617], ["O", 0.9942, 0.9898, 0.7044], ["O", 0.8982, 0.0493, 0.7943], ["O", 0.7008, 0.8996, 0.5851], ["Zr", 0.7659, 0.9174, 0.4132], ["Sc", 0.3079, 0.969, 0.416], ["O", 0.7868, 0.9882, 0.905], ["O", 0.5701, 0.1109, 0.7263], ["Sc", 0.6162, 0.4964, 0.7065], ["O", 0.3666, 0.0237, 0.3416], ["Sc", 0.4738, 0.174, 0.6782], ["O", 0.8707, 0.6389, 0.4224], ["Sc", 0.2782, 0.327, 0.6988], ["Zr", 0.7009, 0.2843, 0.7701], ["Zr", 0.5609, 0.6071, 0.3389], ["O", 0.3775, 0.0166, 0.2271], ["Zr", 0.9815, 0.9292, 0.7973], ["O", 0.866, 0.7954, 0.8474], ["Sc", 0.4627, 0.5811, 0.6261], ["O", 0.0738, 0.4188, 0.3145], ["O", 0.1636, 0.4621, 0.5027], ["O", 0.721, 0.9238, 0.7055], ["Zr", 0.6906, 0.3476, 0.5825], ["O", 0.1594, 0.7474, 0.5957], ["Zr", 0.6843, 0.1374, 0.4601], ["Zr", 0.9229, 0.288, 0.3709], ["O", 0.5598, 0.2895, 0.3758], ["O", 0.4378, 0.5096, 0.7043], ["O", 0.402, 0.961, 0.6364], ["O", 0.693, 0.197, 0.6253], ["Sc", 0.6935, 0.0806, 0.6839], ["O", 0.0559, 0.2101, 0.3696], ["O", 0.9498, 0.754, 0.7607], ["Sc", 0.9692, 0.1522, 0.7264], ["O", 0.2855, 0.1528, 0.6811], ["O", 0.4063, 0.4078, 0.3412], ["O", 0.3469, 0.7421, 0.5164], ["Zr", 0.1914, 0.602, 0.5629], ["O", 0.2498, 0.0514, 0.5827], ["O", 0.9169, 0.2275, 0.4476], ["O", 0.4777, 0.6462, 0.4634], ["Sc", 0.5775, 0.1164, 0.345], ["O", 0.6011, 0.7935, 0.3703], ["O", 0.093, 0.5859, 0.6939], ["Zr", 0.3733, 0.9667, 0.5559], ["O", 0.0093, 0.0085, 0.5988], ["O", 0.7204, 0.9903, 0.4807], ["O", 0.4166, 0.7637, 0.7183], ["O", 0.1009, 0.8656, 0.3876], ["O", 0.0307, 0.8035, 0.2709], ["O", 0.6581, 0.6902, 0.663], ["O", 0.5459, 0.356, 0.6306], ["O", 0.3342, 0.6536, 0.6206], ["O", 0.9304, 0.7688, 0.639], ["Sc", 0.9734, 0.3982, 0.6656], ["Sc", 0.9535, 0.3948, 0.4874], ["Zr", 0.7466, 0.4614, 0.3777], ["O", 0.0642, 0.4666, 0.4114], ["O", 0.4947, 0.185, 0.554], ["O", 0.7298, 0.6018, 0.3235], ["Zr", 0.1314, 0.9768, 0.6529], ["Zr", 0.2934, 0.595, 0.4464], ["Sc", 0.7958, 0.6228, 0.8083], ["Zr", 0.0475, 0.7373, 0.4579], ["Sc", 0.0785, 0.2437, 0.5971], ["O", 0.6038, 0.8374, 0.8062], ["O", 0.0154, 0.0379, 0.4567], ["O", 0.7668, 0.2718, 0.5252], ["Sc", 0.09, 0.998, 0.525], ["Sc", 0.2246, 0.3913, 0.3486], ["O", 0.7972, 0.3472, 0.4253], ["O", 0.1603, 0.2446, 0.7637], ["O", 0.6064, 0.5178, 0.4147], ["O", 0.5507, 0.6321, 0.5563], ["O", 0.7379, 0.0935, 0.3828], ["O", 0.2779, 0.1343, 0.4174], ["O", 0.9573, 0.2012, 0.5382], ["O", 0.6477, 0.618, 0.7691], ["O", 0.2303, 0.9279, 0.4924], ["O", 0.7318, 0.7803, 0.4696], ["O", 0.7998, 0.5018, 0.7341], ["O", 0.3189, 0.6, 0.3629], ["Zr", 0.5749, 0.7443, 0.7419], ["Zr", 0.2868, 0.7704, 0.6714], ["Sc", 0.0927, 0.2405, 0.4695], ["O", 0.1905, 0.2118, 0.5315], ["O", 0.7019, 0.1717, 0.8252], ["O", 0.742, 0.5261, 0.5408], ["O", 0.7683, 0.3043, 0.3217], ["Sc", 0.9331, 0.657, 0.5728], ["Zr", 0.1315, 0.6054, 0.3452], ["O", 0.1662, 0.0414, 0.8254], ["Zr", 0.631, 0.5886, 0.4925], ["Sc", 0.5648, 0.8109, 0.5198], ["O", 0.0987, 0.3094, 0.678], ["O", 0.1612, 0.0631, 0.302], ["Zr", 0.4233, 0.329, 0.4145], ["Sc", 0.7322, 0.0143, 0.8368], ["O", 0.2145, 0.7291, 0.4194], ["Zr", 0.8157, 0.8873, 0.6422], ["O", 0.5059, 0.6676, 0.2783], ["O", 0.8652, 0.4938, 0.6287], ["O", 0.5398, 0.3125, 0.7366], ["O", 0.1598, 0.8434, 0.6961], ["Sc", 0.0875, 0.0467, 0.3815], ["Zr", 0.9641, 0.6599, 0.6967], ["Sc", 0.4601, 0.7936, 0.3115], ["O", 0.3127, 0.3735, 0.6137], ["O", 0.8727, 0.1142, 0.6406], ["O", 0.0556, 0.4196, 0.5962], ["Zr", 0.2466, 0.9361, 0.2832], ["O", 0.7421, 0.4303, 0.834], ["O", 0.9718, 0.7964, 0.5189], ["O", 0.5072, 0.0482, 0.425], ["O", 0.5532, 0.9823, 0.2933], ["O", 0.2685, 0.3859, 0.4266], ["O", 0.945, 0.5743, 0.3392], ["O", 0.465, 0.3747, 0.4968], ["O", 0.2593, 0.7628, 0.2983], ["Sc", 0.9235, 0.7482, 0.342], ["Zr", 0.374, 0.271, 0.5635], ["Sc", 0.7706, 0.1007, 0.5684], ["O", 0.5561, 0.9993, 0.5351], ["O", 0.8442, 0.253, 0.7239], ["O", 0.0212, 0.591, 0.5138], ["H", 0.0931, 0.0539, 0.2773], ["H", 0.7995, 0.3371, 0.2866], ["H", 0.4613, 0.0183, 0.2372], ["H", 0.9994, 0.7314, 0.2455], ["H", 0.2163, 0.0392, 0.8552], ["H", 0.7332, 0.3887, 0.8678], ["H", 0.1826, 0.2048, 0.793], ["H", 0.8058, 0.9148, 0.9062]]}, "definitions": "The barrier for holes is the channel's valence edge less the insulator's, and that for electrons is the insulator's conduction edge less the channel's. By our own rule, the glass's valence edge passes over one filled level for every 20 anions, which in oxides usually puts it 0.2 to 0.7 eV under the highest, and with nitrogen can put it further. Its conduction edge passes over up to as many empty levels that are spread over fewer than ten atoms.", "run_times": ["r²SCAN and HSE06 on the channel in our DFT code, 2 runs (3 to 12 atoms): 24 to 45 s each on 16 vCPUs (AMD EPYC, Intel Xeon).", "melt, quench and vibrations of the glass with PET-MAD, 6 runs (99 atoms): 992 to 1,340 s each on 4 vCPUs (Intel Xeon).", "r²SCAN relaxation of the glass in our DFT code, 6 runs (99 atoms): 78 to 622 s each on 16 vCPUs (AMD EPYC, Intel Xeon).", "levels of the glass in our DFT code, once with HSE06 and twice with dielectric-dependent PBE0, 6 runs (99 atoms): 232 to 508 s each on 16 vCPUs (AMD EPYC, Intel Xeon).", "melt and quench of the film with PET-MAD, 16 runs (133 atoms): 1,274 to 2,651 s each on 4 vCPUs (AMD EPYC, Intel Xeon).", "relaxation of the sheet on the film with PET-MAD and D3, 16 runs (169 atoms): 392 to 756 s each on 4 vCPUs (AMD EPYC, Intel Xeon).", "r²SCAN+rVV10 relaxation of the stack in our DFT code, 16 runs (169 atoms): 79 to 287 s each on 16 vCPUs (AMD EPYC, Intel Xeon)."]}